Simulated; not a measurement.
{"formula": "TiPdZn", "space_group": "P-62m", "property": "a calculation that gave no result", "of": {"calculation": "magnetocrystalline anisotropy", "settings": {"functional": "r2SCAN", "self-consistent": false}}, "method": {"name": "magnetocrystalline anisotropy, for the crystal as relaxed in r²SCAN", "program": "dft"}, "notes": ["The remaining notes are on the crystal's structure and ground state.", "r²SCAN can give a metal moments that are too large, or that the real one lacks, and can choose the wrong order."], "caution": "The crystal's structure or ground state is in some doubt; see the notes after the results.", "structure": {"cell": {"a": 7.442, "c": 2.8}, "sites": [["Ti", "3f", 0.3672, 0, 0], ["Pd", "1a", 0, 0, 0], ["Pd", "2d", "1/3", "2/3", 0.5], ["Zn", "3g", 0.7006, 0, 0.5]], "relaxed_in": "r²SCAN", "starting_structure": "a calculated one from the Open Quantum Materials Database"}, "ground_state": {"method": "r²SCAN", "program": "dft", "energy_above_hull_meV_per_atom": 36, "magnetic_order": "ferromagnetic", "kind_of_order_is_decided_in_this_method": false}, "notes_on_the_results": {"notes": ["The anisotropy is not settled, since the spins' response to spin–orbit coupling could not be solved.", "The remaining notes are on the crystal's structure and ground state.", "The crystal lies 36 meV per atom above another structure of this formula, one built by analogy with a form of TiPtAl, in space group P6_3/mmc.", "The magnetic order is undecided, since the lowest states are too close to rank with confidence."]}, "run_times": {"this_calculation": ["r²SCAN single point with force-theorem magnetic anisotropy, stopped by an error (9 atoms, 325 k-points, spin-polarised): 39 s on 16 vCPUs (Intel Xeon)."]}}